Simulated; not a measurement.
{"formula": "Ba2CdRuO6", "space_group": "C2/m", "property": "magnetic ground state among collinear orders", "method": {"name": "r²SCAN", "program": "dft", "known_error": "On oxides and halides that come out as metals without a U in our tests, it told rightly whether a magnet has a net moment or is an antiferromagnet in 25 of 44, and gave moments to 32 of 38 that have no magnetic order. Its competing phases and elements may have used any of our builds. Put on one zero, their energies agreed within 0.13 meV per atom in nine of ten, but about one magnetic run in fifty ended in another state."}, "notes": ["The moments are spins alone, and a site's is that within a sphere whose radius is about 0.4 of its atom's shortest bond. That holds only a third to three quarters of a 4d or 5d ion's spin.", "A label such as O1 counts that element's sites, in the structure's order.", "The polarisation is averaged over about 0.1 eV.", "Without a U, r²SCAN can turn an insulating oxide or halide with moments into a metal.", "r²SCAN can give a metal moments that are too large, or that the real one lacks, and can choose the wrong order."], "caution": "Some of these results are doubtful; see the notes after them.", "values": {"magnetic_order": "ferromagnetic", "kind_of_order_is_decided_in_this_method": true, "net_moment_μB_per_formula_unit": 2.0, "magnetisation_T": 0.16, "site_moments_μB": {"Ru": 1.08, "O1": 0.07, "O2": 0.07}, "spin_polarisation_at_fermi_level_percent": 100, "whole_band_gap_of_the_insulating_spin_eV": 1.49, "list_of_orders": [{"order": "parallel spins", "energy_meV_per_magnetic_atom": 0}, {"order": "spins opposed in 4/5 of the Ru–Ru pairs at 5.87 Å and none at 5.89 Å", "energy_meV_per_magnetic_atom": 9.4}, {"order": "spins opposed in 2/5 of the Ru–Ru pairs at 5.87 Å and all at 5.89 Å", "energy_meV_per_magnetic_atom": 10.2}, {"order": "spins opposed in 3/5 of the Ru–Ru pairs at 5.87 Å and all at 5.89 Å", "energy_meV_per_magnetic_atom": 12.1}]}, "structure": {"cell": {"a": 10.166, "b": 5.866, "c": 5.889, "beta": 125.35}, "sites": [["Ba", "4i", 0.25, 0, 0.7496], ["Cd", "2a", 0, 0, 0], ["Ru", "2d", 0, 0.5, 0.5], ["O", "4i", 0.2699, 0, 0.2426], ["O", "8j", 0.014, 0.2693, 0.2843]], "relaxed_in": "r²SCAN", "starting_structure": "a calculated one from the Alexandria database"}, "ground_state": {"method": "r²SCAN", "program": "dft", "energy_above_hull_meV_per_atom": 6}, "notes_on_the_results": {"notes": ["By their coarse meshes of k-points, the list's energies can be several meV off.", "This is the lowest state found from eight collinear starts. The list's distances and energies, per Ru, are from rougher runs with fewer k-points, on the structure relaxed from parallel spins. With the two compared states relaxed and with the full k-points, the best other state (spins opposed in 2/5 of the pairs at 5.87 Å and all at 5.89 Å) lies 8.7 meV per Ru higher. The list leaves out further states, from +12.6 up.", "It is a half-metal, with its gap in the minority spin.", "The ground state leaves out spin–orbit coupling, which is strong on Ru, and can change or remove the moments, and with them the order and any gap."]}}